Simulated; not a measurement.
{"formula": "Ca2SiS4", "space_group": "Ama2", "property": "effective masses", "method": {"name": "r²SCAN without spin–orbit coupling or phonons, as the bare bands' conductivity masses, averaged over each edge's carriers at 300 K", "program": "The DFT code and BoltzTraP2 26.3.1", "known_error": "In our tests against HSE06 with spin–orbit coupling, r²SCAN's mean masses were 8% off for the electrons of 12 semiconductors and 13% off for the holes of nine, which were mostly too light."}, "notes": ["A carrier's mass is the harmonic mean over directions.", "The distance to the next band is the least at one k-point, among the states within 0.1 eV of the edge.", "Coordinates of k are in the reciprocal axes of the conventional cell.", "The remaining notes are on the crystal's structure and ground state.", "The gap in r²SCAN is typically 20 to 30% too narrow, by our tests."], "caution": "The crystal's structure or ground state is in some doubt; see the notes after the results.", "structure": {"cell": {"a": 9.447, "b": 9.845, "c": 6.836}, "sites": [["Ca", "4a", 0, 0, 0], ["Ca", "4b", 0.25, 0.1885, 0.4451], ["Si", "4b", 0.25, 0.2695, 0.9593], ["S", "4b", 0.25, 0.0787, 0.8093], ["S", "4b", 0.25, 0.4268, 0.7433], ["S", "8c", 0.0671, 0.2739, 0.1395]], "relaxed_in": "r²SCAN", "starting_structure": "a calculated one from the Open Quantum Materials Database"}, "values": {"electron_mass_mₑ": 1.1, "electron_masses_by_direction_mₑ": {"along b": 0.82, "along c": 1.0, "along a": 1.5}, "electron_density_of_states_mass_mₑ": 1.9, "effective_density_of_conduction_states_at_300_K_per_cm3": 6.4e+19, "conduction_bottom_at": "zone-boundary point k = (0, 0.5, 0.5)", "distance_to_the_next_conduction_band_eV": 0.23, "hole_mass_mₑ": 1.3, "hole_masses_by_direction_mₑ": {"along a": 0.92, "along b": 1.2, "along c": 2.4}, "hole_density_of_states_mass_mₑ": 1.4, "effective_density_of_valence_states_at_300_K_per_cm3": 4e+19, "valence_top_at": "zone-boundary point k = (0, 1, 0)", "distance_to_the_next_valence_band_eV": 0.06}, "ground_state": {"method": "r²SCAN", "program": "dft", "energy_above_hull_meV_per_atom": 38, "magnetic_order": "none"}, "notes_on_the_results": {"notes": ["The remaining notes are on the crystal's structure and ground state.", "The crystal lies 38 meV per atom above another structure of this formula, one from the Materials Project in space group Pnma."]}, "run_times": {"this_property": ["r²SCAN single point with band energies, 2 runs (14 atoms, 32 k-points): 13 s (bands at 24 k-points) and 20 s (bands at 40 k-points) on 4 vCPUs (AMD EPYC).", "r²SCAN single point with band energies, 4 runs (14 atoms, 32 k-points): from 19 s (bands at 242 k-points) to 26 s (bands at 320 k-points) on 16 vCPUs (AMD EPYC), summing to 85 s.", "BoltzTraP2, band interpolation and Boltzmann transport (14 atoms, 6 bands, 521 irreducible k-points): 13 s on 4 vCPUs (AMD EPYC).", "Together these used 26 vCPU-minutes."]}}